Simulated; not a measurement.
{"material": "amorphous SiO₂/largely crystalline HfO₂ with an oxide layer of 50% Gd and 50% Nb", "family": "dipole layers between amorphous silica and largely crystalline hafnia", "design": {"dopant": "Nb", "codopant": "Gd", "share": 50}, "added_cations_1e14_per_cm2": {"Gd": 3.63, "Nb": 3.63}, "method": "Learned potentials made this structure. NEP89 quenched the two films, and PET-MAD relaxed them, and then, with every mass set to 25 u, melted the middle of the stack at 5000 K, held it at 3200 K for 4.5 ps, cooled it to 1400 K in 9 ps and then to 100 K, and relaxed it. r²SCAN in VASP at 420 eV (PAW, Γ point, dipole correction) then relaxed it for up to 12 steps, towards 0.12 eV/Å. Atoms tagged 0 stayed where the potentials put them, and those tagged 2 moved as one body. A threshold shift is the vacuum step of a blank, which is the same stack with a layer of HfO₂, less this stack's. The learned potential is poor for open 4f shells, so it melted Y in place of Gd, and only the DFT relaxation tells the two apart. There Gd is trivalent, with its 4f electrons held in the core, so their levels are left out of the gap. Our DFT code has no PAW file of Eu, Gd or Yb with 4f in the core, so VASP calculated these cells. The undoped ones are our DFT code's.", "check_against_measurements": "This method missed its check: for six elements, differences between mean shifts were 0.32 V off, where 0.25 was allowed and predicting no change gives 0.44. That supports a large change's direction, and not its size. The other quantities are unchecked. Measured with Gd alone, in other stacks: about −0.35 V from a cap of unknown dose, though +0.11 V without the gate's silicon overlayer (Caraveo-Frescas et al., Applied Physics Letters, 2012). No measured shift was compared for Nb.", "limits": "There is no silicon channel, gate metal or fixed charge, and the layer was put at the interface by hand. The potentials have no explicit long-range electrostatics. PET-MAD's energies favour large dipoles more than r²SCAN's do, so it probably exaggerates differences between layers. The slab's free faces can set its gap. The melt's height is fixed by an assumed volume for each oxide, which the added thickness mostly repeats.", "note": "This is one small glass. Its step scatters from glass to glass by 0.6 to 1.2 V, depending on the layer, so only the mean of many is a prediction. A state's shares are of its weight inside VASP's PAW spheres, and another division would give other shares.", "zero_of_the_shifts": "The blank only adds HfO₂ to HfO₂, which should shift nothing, yet its vacuum step lies 0.26 ± 0.05 V from that of the stack with no layer, for an unknown cause. So the zero of these shifts is unsure by about that much, and those from the blank were mostly more negative than the measured ones. This layer's mean shift is negative from the blank and positive from the stack with no layer, so the calculation doesn't show which way it moves a threshold.", "threshold_shift_of_all_cells_V": {"mean": -0.213, "standard_error": 0.074, "cells": 127, "mean_from_the_stack_with_no_layer": 0.05}, "r2SCAN": {"vacuum_step_hafnia_less_silica_eV": -1.3, "slab_gap_eV": 3.038, "highest_filled_state_shares": {"O": 0.93, "Si": 0.0, "Hf": 0.06, "Nb": 0.0, "Gd": 0.0}, "lowest_empty_state_shares": {"O": 0.16, "Si": 0.0, "Hf": 0.09, "Nb": 0.75, "Gd": 0.01}, "threshold_shift_V": -0.083, "largest_force_left_eV_per_angstrom": 0.09, "dopants": {"Gd": {"effective_coordination_number": 5.6, "oxygen_bond_angstrom": 2.292, "share_of_its_oxygens_on_Si": 0.27, "share_of_its_oxygens_on_Hf": 0.77}, "Nb": {"effective_coordination_number": 5.19, "oxygen_bond_angstrom": 1.973, "share_of_its_oxygens_on_Si": 0.0, "share_of_its_oxygens_on_Hf": 0.84}}, "Si_O_Si_bridges": 44, "oxygens_on_one_Si": 8, "O_O_bonds": 0}, "structure_from_the_learned_potentials": {"cell_angstrom": [10.5, 10.5, 30.0], "elements": "O O O O O O O O Si O Si O O O Si O Si O O Si O Si O O Si Si Si O O O Si O O O Si O Si O O O Si O O O O O O O O Si Si Si Si O Si O O O O Si O O Si O Si O Si O O O Si Si Hf O O Hf Hf O O O O Hf O O O O O Hf O Hf O O O O Hf O O Hf O Hf O Hf O O O O O O Hf O O O O Hf Hf Hf O Hf O O Hf O O O Hf O Hf O O O Hf Hf O O Hf O Hf O O O Hf O Hf O Nb O O O Gd Gd Nb O O O O O O O O Nb O O Nb Gd O Gd O O", "tags": "001010101101101100101000000111100101010101101000101000101111001110101011212122221212212111121121211212122211222212112122112122122122112111121211111111111111111111111111", "positions_angstrom": [[5.346, 7.885, 5.763], [6.791, 5.822, 6.164], [5.977, 0.421, 10.355], [0.037, 2.566, 6.979], [6.944, 6.055, 12.81], [3.437, 4.273, 8.398], [9.438, 5.856, 12.74], [1.665, 0.792, 6.01], [4.162, 7.559, 11.608], [8.583, 10.069, 10.52], [1.586, 2.216, 6.773], [7.224, 5.211, 10.134], [0.082, 8.247, 11.103], [2.336, 8.826, 7.509], [7.217, 10.136, 9.618], [1.868, 2.74, 10.457], [7.77, 0.373, 6.611], [4.191, 5.452, 6.139], [5.884, 3.872, 11.921], [1.474, 7.513, 7.985], [4.882, 1.624, 12.421], [8.383, 5.905, 6.433], [7.542, 0.557, 8.207], [5.347, 9.317, 7.959], [9.937, 8.491, 6.223], [5.214, 8.133, 9.074], [2.143, 9.734, 6.148], [0.185, 3.596, 12.689], [4.939, 8.229, 12.808], [4.14, 8.373, 10.199], [9.931, 9.724, 11.388], [5.153, 6.782, 8.158], [8.458, 3.424, 8.298], [1.734, 1.526, 12.817], [2.932, 2.97, 9.213], [3.188, 0.454, 10.896], [5.375, 6.476, 6.561], [3.248, 7.878, 15.762], [8.534, 5.994, 8.058], [2.589, 7.62, 12.015], [9.028, 3.075, 6.8], [7.547, 1.982, 12.763], [9.677, 4.599, 10.302], [8.937, 9.77, 6.312], [1.125, 5.716, 11.467], [9.098, 7.178, 5.686], [3.725, 9.862, 5.707], [1.899, 6.135, 7.206], [6.738, 8.534, 9.651], [8.52, 4.809, 9.168], [8.22, 5.912, 13.813], [2.922, 4.879, 6.967], [5.168, 9.394, 6.33], [10.449, 7.977, 7.677], [0.814, 2.526, 13.697], [0.84, 8.941, 5.444], [4.916, 6.17, 11.184], [0.516, 0.347, 10.853], [9.676, 9.734, 12.984], [1.8, 1.253, 11.204], [6.382, 10.398, 5.898], [2.355, 1.893, 8.159], [1.344, 7.25, 11.045], [4.363, 2.446, 9.829], [6.112, 2.636, 12.929], [8.192, 1.866, 6.103], [4.653, 1.207, 10.846], [2.261, 3.598, 6.175], [1.793, 7.211, 9.504], [8.988, 4.465, 5.948], [10.3, 4.886, 11.783], [6.3, 5.345, 11.478], [3.919, 2.452, 24.131], [9.897, 0.839, 17.624], [2.63, 4.206, 24.501], [7.424, 9.381, 20.423], [1.254, 4.204, 23.031], [0.132, 9.455, 22.735], [7.911, 5.948, 22.541], [7.906, 9.449, 22.54], [8.423, 7.132, 14.87], [3.916, 9.452, 24.132], [0.944, 10.208, 15.84], [5.385, 5.953, 22.733], [5.07, 7.702, 24.552], [3.284, 9.262, 18.411], [2.658, 9.453, 22.549], [7.451, 7.759, 17.032], [1.318, 8.046, 17.244], [0.231, 4.195, 19.118], [9.59, 5.717, 19.658], [7.876, 7.701, 24.493], [1.411, 0.7, 20.974], [6.458, 7.688, 20.94], [1.253, 7.705, 23.033], [3.842, 0.653, 19.976], [2.625, 0.703, 24.503], [0.723, 1.802, 16.428], [8.235, 4.534, 14.68], [3.922, 5.952, 24.129], [0.732, 9.588, 19.233], [6.505, 4.204, 23.026], [9.912, 3.509, 17.124], [10.316, 7.705, 24.556], [5.072, 4.203, 24.554], [2.628, 7.706, 24.504], [10.144, 1.855, 14.636], [9.541, 2.782, 20.053], [9.164, 9.452, 24.124], [2.661, 5.956, 22.548], [0.134, 2.455, 22.735], [5.38, 9.455, 22.736], [6.926, 4.261, 20.724], [9.166, 2.454, 24.125], [0.051, 0.994, 19.602], [3.396, 2.079, 18.794], [5.068, 0.704, 24.556], [7.584, 2.38, 20.348], [7.874, 0.705, 24.489], [10.314, 0.704, 24.553], [5.083, 8.738, 14.672], [8.677, 0.359, 19.712], [7.877, 4.206, 24.502], [1.758, 7.642, 20.608], [6.497, 0.704, 23.024], [7.908, 2.462, 22.541], [2.523, 9.618, 20.313], [0.137, 5.956, 22.74], [10.319, 4.202, 24.555], [6.564, 0.713, 20.937], [1.251, 0.704, 23.031], [9.166, 5.952, 24.127], [1.385, 4.341, 20.743], [8.966, 8.085, 20.163], [6.5, 7.704, 23.023], [8.476, 9.566, 16.24], [7.743, 6.163, 20.317], [7.028, 6.594, 18.57], [4.065, 3.92, 19.36], [2.66, 2.45, 22.549], [8.035, 3.514, 16.3], [5.382, 2.455, 22.736], [0.118, 7.571, 19.012], [2.59, 1.104, 17.076], [8.035, 0.444, 17.562], [1.027, 6.227, 15.369], [9.442, 7.388, 17.389], [3.859, 10.243, 15.386], [2.967, 5.736, 20.291], [4.0, 1.962, 15.191], [2.32, 6.381, 16.575], [1.416, 5.759, 18.356], [4.573, 2.667, 17.247], [6.379, 10.083, 14.483], [3.53, 4.874, 16.213], [1.854, 2.846, 14.962], [1.324, 2.418, 18.636], [5.904, 7.466, 15.92], [6.988, 9.444, 18.329], [2.584, 9.571, 16.719], [7.763, 1.562, 16.0], [6.574, 4.582, 17.102], [4.793, 4.676, 17.638], [10.26, 8.204, 15.464], [5.707, 2.952, 14.471], [8.234, 0.472, 14.038], [4.057, 6.263, 18.322], [7.313, 2.125, 18.364]]}, "structure_after_r2SCAN": {"cell_angstrom": [10.5, 10.5, 30.0], "elements": "O O O O O O O O Si O Si O O O Si O Si O O Si O Si O O Si Si Si O O O Si O O O Si O Si O O O Si O O O O O O O O Si Si Si Si O Si O O O O Si O O Si O Si O Si O O O Si Si Hf O O Hf Hf O O O O Hf O O O O O Hf O Hf O O O O Hf O O Hf O Hf O Hf O O O O O O Hf O O O O Hf Hf Hf O Hf O O Hf O O O Hf O Hf O O O Hf Hf O O Hf O Hf O O O Hf O Hf O Nb O O O Gd Gd Nb O O O O O O O O Nb O O Nb Gd O Gd O O", "tags": "001010101101101100101000000111100101010101101000101000101111001110101011212122221212212111121121211212122211222212112122112122122122112111121211111111111111111111111111", "positions_angstrom": [[5.346, 7.885, 5.763], [6.791, 5.822, 6.164], [5.977, 0.465, 10.404], [0.037, 2.566, 6.979], [6.864, 6.278, 12.646], [3.437, 4.273, 8.398], [9.364, 6.082, 12.601], [1.665, 0.792, 6.01], [4.13, 7.816, 11.477], [8.544, 10.132, 10.585], [1.586, 2.216, 6.773], [7.214, 5.187, 10.113], [0.063, 8.305, 11.075], [2.336, 8.826, 7.509], [7.192, 10.171, 9.631], [1.864, 2.774, 10.447], [7.77, 0.373, 6.611], [4.191, 5.452, 6.139], [5.584, 4.162, 11.86], [1.474, 7.513, 7.985], [4.862, 1.812, 12.419], [8.383, 5.905, 6.433], [7.542, 0.557, 8.207], [5.347, 9.317, 7.959], [9.937, 8.491, 6.223], [5.214, 8.133, 9.074], [2.143, 9.734, 6.148], [0.029, 3.709, 12.54], [4.939, 8.54, 12.612], [4.04, 8.573, 10.048], [9.93, 9.772, 11.385], [5.153, 6.782, 8.158], [8.458, 3.424, 8.298], [1.663, 1.675, 12.813], [2.932, 2.97, 9.213], [3.187, 0.507, 11.009], [5.375, 6.476, 6.561], [3.058, 8.247, 15.432], [8.534, 5.994, 8.058], [2.586, 7.788, 11.966], [9.028, 3.075, 6.8], [7.476, 2.38, 12.571], [9.736, 4.752, 10.225], [8.937, 9.77, 6.312], [1.149, 5.823, 11.562], [9.098, 7.178, 5.686], [3.725, 9.862, 5.707], [1.899, 6.135, 7.206], [6.719, 8.566, 9.691], [8.52, 4.809, 9.168], [8.128, 6.172, 13.657], [2.922, 4.879, 6.967], [5.168, 9.394, 6.33], [10.449, 7.977, 7.677], [0.691, 2.723, 13.588], [0.84, 8.941, 5.444], [4.94, 6.479, 10.953], [0.512, 0.396, 10.863], [9.702, 9.797, 12.995], [1.787, 1.312, 11.225], [6.382, 10.398, 5.898], [2.355, 1.893, 8.159], [1.343, 7.327, 11.039], [4.36, 2.44, 9.811], [6.02, 2.955, 12.836], [8.192, 1.866, 6.103], [4.652, 1.258, 10.88], [2.261, 3.598, 6.175], [1.769, 7.199, 9.506], [8.988, 4.465, 5.948], [10.252, 5.066, 11.73], [6.219, 5.536, 11.352], [3.696, 2.878, 23.798], [9.719, 1.24, 17.369], [2.407, 4.631, 24.168], [7.204, 9.786, 20.1], [1.031, 4.63, 22.699], [-0.092, 9.88, 22.402], [7.688, 6.373, 22.208], [7.683, 9.875, 22.207], [8.26, 7.426, 14.678], [3.693, 9.878, 23.799], [0.847, 10.59, 15.677], [5.162, 6.379, 22.401], [4.847, 8.128, 24.22], [3.189, 9.544, 18.241], [2.434, 9.878, 22.216], [7.331, 8.089, 16.715], [1.196, 8.371, 16.994], [0.018, 4.595, 18.827], [9.415, 6.127, 19.391], [7.652, 8.127, 24.16], [1.178, 1.102, 20.677], [6.262, 8.098, 20.629], [1.03, 8.131, 22.7], [3.606, 1.059, 19.715], [2.402, 1.128, 24.17], [0.618, 2.137, 16.276], [8.153, 4.8, 14.504], [3.698, 6.378, 23.796], [0.571, 10.012, 18.888], [6.282, 4.629, 22.694], [9.73, 3.872, 16.908], [10.093, 8.131, 24.224], [4.849, 4.628, 24.221], [2.404, 8.131, 24.172], [10.014, 2.07, 14.502], [9.342, 3.182, 19.768], [8.941, 9.878, 23.791], [2.438, 6.382, 22.215], [-0.089, 2.88, 22.402], [5.157, 9.88, 22.404], [6.744, 4.676, 20.399], [8.943, 2.879, 23.792], [-0.172, 1.398, 19.323], [3.205, 2.523, 18.594], [4.844, 1.129, 24.223], [7.395, 2.803, 20.034], [7.651, 1.131, 24.156], [10.091, 1.129, 24.22], [4.941, 9.042, 14.482], [8.469, 0.75, 19.425], [7.654, 4.631, 24.169], [1.496, 8.07, 20.337], [6.274, 1.13, 22.691], [7.685, 2.887, 22.208], [2.299, 10.025, 20.036], [-0.086, 6.381, 22.407], [10.096, 4.627, 24.222], [6.364, 1.136, 20.608], [1.028, 1.13, 22.698], [8.943, 6.377, 23.794], [1.184, 4.735, 20.448], [8.762, 8.508, 19.841], [6.277, 8.13, 22.69], [8.408, 9.889, 15.984], [7.572, 6.585, 20.015], [6.855, 6.991, 18.282], [3.926, 4.349, 19.119], [2.436, 2.876, 22.217], [7.85, 3.79, 16.11], [5.159, 2.88, 22.403], [-0.071, 7.967, 18.721], [2.489, 1.463, 16.912], [7.854, 0.777, 17.263], [0.854, 6.519, 15.076], [9.303, 7.735, 17.115], [3.813, 10.589, 15.23], [2.771, 6.159, 19.972], [3.867, 2.304, 14.989], [2.182, 6.687, 16.282], [1.233, 6.101, 18.075], [4.433, 3.05, 17.054], [6.321, 10.304, 14.34], [3.425, 5.193, 15.869], [1.697, 3.184, 14.814], [1.141, 2.808, 18.379], [5.716, 7.755, 15.71], [6.778, 9.792, 18.019], [2.481, 9.908, 16.541], [7.568, 1.853, 15.692], [6.477, 5.012, 16.802], [4.682, 5.066, 17.346], [10.171, 8.564, 15.117], [5.675, 3.287, 14.382], [8.132, 0.738, 13.768], [3.847, 6.666, 17.954], [7.211, 2.589, 18.031]]}, "run_times": ["melt and quench of 2 cells with the learned potential PET-MAD, 64 runs (168 atoms): 2,176 to 6,065 s each on 4 vCPUs (AMD EPYC, Intel Xeon).", "r²SCAN relaxation in VASP, 128 runs (168 atoms): 936 to 8,833 s each on 16 vCPUs (AMD EPYC, Intel Xeon).", "HSE06 single point in VASP, 4 runs (168 atoms): 1,689 to 2,091 s each on 16 vCPUs (AMD EPYC)."]}